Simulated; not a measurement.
{"formula": "ScPtZn", "space_group": "Cmcm", "property": "dilute substitutional solute", "of": {"solute": "Sn"}, "method": {"name": "r²SCAN supercell, relaxed in a fixed cell and corrected for its strain", "program": "dft", "known_error": "In pure non-magnetic metals, plain r²SCAN missed 22 measured heats of solution by 0.13 eV on average and up to 0.5, 32 changes of volume by 0.6 Å³ and up to 3.8, with transition metals' the worst, and 18 bindings with a vacancy by 0.07 eV and up to 0.2, and all three heats at saturation were 0.3 to 0.7 eV too high; no compound was checked."}, "notes": ["One atom of Sn took the place of one of Sc or Zn or Pt in a supercell of 48 atoms that repeats every 10.0 Å, and the atoms were relaxed in the fixed cell. Each of three unlike sites was calculated.", "The values leave out spin–orbit coupling."], "caution": "The crystal's structure or ground state is in some doubt; see the notes after the results.", "structure": {"cell": {"a": 4.232, "b": 9.251, "c": 5.241}, "sites": [["Sc", "4c", 0, 0.29, 0.25], ["Pt", "4c", 0, 0.599, 0.25], ["Zn", "4a", 0, 0, 0]], "relaxed_in": "r²SCAN", "starting_structure": "a calculated one from the Materials Project"}, "values": {"replaces": "Sc", "heat_of_solution_from_its_element_eV": -0.25, "chemical_potential_of_the_replaced_atom_for_that_heat_from_its_element_eV": -1.69, "heat_of_solution_at_saturation_eV": 0.23, "change_of_volume_Å3_per_solute_atom": 0.7}, "ground_state": {"method": "r²SCAN", "program": "dft", "energy_above_hull_meV_per_atom": 0, "magnetic_order": "none"}, "notes_on_the_results": {"notes": ["Its heat of solution on Sc is −0.25 eV, counted from grey Sn (space group Fd-3m), so dissolving it gives off heat. That is for the growth of the host that favours the solute most, with a chemical potential, counted from the element at 0 K, of −1.69 eV for Sc, in equilibrium with solid PtZn₃ from the Materials Project and solid ScPt₂Zn from OQMD. The heat would be −0.11 eV on Zn and 0.12 eV on Pt, in the growth that favours each. So those differences needn't be site preferences. The Sn prefers the site of Sc to that of Zn by 0.34 eV where the host is grown poorest in Sc, the site of Zn to that of Sc by 0.06 eV where it is poorest in Zn, and the site of Zn to that of Pt by 0.18 eV where it is poorest in Pt. At saturation the heat on Sc is 0.23 eV, with chemical potentials, counted from the elements at 0 K, of −0.48 eV for Sn and −1.69 eV for Sc, in equilibrium with solid PtZn₃ from the Materials Project, solid ScPtSn from OQMD and solid ScPt₂Zn from OQMD. That heat depends on how stable solid ScPtSn and solid ScPt₂Zn really are, for which only a predicted structure was used. The higher the heat at saturation, the less dissolves. r²SCAN puts grey tin about 0.1 eV too low beside the metal, which raises a heat that is counted from it.", "With the Sn on Sc, relaxing moves the nearest atoms: 5 Pt by 0.01 Å outwards on average; 6 Zn by 0.07 Å outwards. The Sn ends 0.04 Å off the site, and as nearest neighbours has 5 Pt at 2.78 to 2.87 Å and 6 Zn at 3.03 to 3.25 Å. By the cell's stress and the host's bulk modulus, each atom of Sn would swell the crystal by 0.7 Å³, or 4% of a mean atom's volume. This state has no moments, and no run started with one on the solute.", "On Zn the Sn would change the volume by +8.1 Å³, and has 2 Zn at 2.71 Å, 4 Pt at 2.74 Å and 6 Sc at 3.05 to 3.16 Å. On Pt it would change the volume by +10.3 Å³, and has 4 Zn at 2.73 Å, 5 Sc at 2.96 Å and 2 Pt at 3.13 Å.", "No site between the atoms was calculated. Each cell was relaxed again after the Sn had been pushed 0.3 Å off its place, so that no symmetry could hold it. That gained no more than 0.02 eV. A lower form may still have been missed. Zero-point motion and the entropy of vibrations are left out.", "The remaining notes are on the crystal's structure and ground state.", "Learned potentials relaxed some other structures of this formula and put them higher, and DFT didn't calculate them, so one may still be lower."]}, "run_times": {"this_property": ["Choice of a supercell: 3 s on 16 vCPUs (AMD EPYC).", "r²SCAN single point, 9 runs: from 31 s (48 atoms, 3×3×3 k-mesh, spin-polarised) to 1.9 min (48 atoms, 6×6×6 k-mesh) on 16 vCPUs (AMD EPYC), summing to 9.1 min.", "r²SCAN relaxation in a fixed cell, 9 runs (48 atoms, 3×3×3 k-mesh): from 27 s (4 steps) to 74 s (5 steps) on 16 vCPUs (AMD EPYC), summing to 6.7 min.", "Together these used 4.2 vCPU-hours.", "Its runs, timed or not, include those on the perfect crystal, but not any shared ones behind its elements' energies and its competing phases."]}}